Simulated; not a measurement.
{"formula": "BaCaNiF6", "space_group": "P-31c", "property": "effective masses", "method": {"name": "r²SCAN+U without spin–orbit coupling or phonons, as the bare bands' conductivity masses, averaged over each edge's carriers at 300 K", "program": "The DFT code and BoltzTraP2 26.3.1"}, "notes": ["A carrier's mass is the harmonic mean over directions.", "The distance to the next band is the least at one k-point, among the states within 0.1 eV of the edge.", "A density-of-states mass is that of one band with both spins which would hold as many carriers.", "The moments are held in their order, which a real crystal may have lost at 300 K. Another order, even of nearly the same energy, can halve or double a heavy mass.", "Values are capped at 50 mₑ. A heavier mass is only rough, and the interpolation's noise can make it far too light.", "These masses can depend strongly on the U, and with the same U two codes differed by a quarter in one of our tests. Real carriers in such a crystal may hop as small polarons, which are left out.", "Coordinates of k are in the reciprocal axes of the conventional cell.", "The remaining notes are on the crystal's structure and ground state.", "In our tests on five chlorides and bromides, the gap in r²SCAN with a U was up to 1.5 eV too narrow. We have tested no fluoride, whose gap may be several eV too narrow.", "r²SCAN+U can choose the wrong magnetic order, or give one to a crystal that really has none."], "caution": "Some of these results are doubtful; see the notes after them.", "values": {"electron_mass_mₑ": 33, "electron_masses_by_direction_mₑ": {"in the ab plane": 34, "along c": 31}, "electron_density_of_states_mass_mₑ": 21, "effective_density_of_conduction_states_at_300_K_per_cm3": 2.3e+21, "conduction_bottom_at": "near k = (0.25, 0.25, 0.5)", "distance_to_the_next_conduction_band_of_its_spin_eV": 0.0, "distance_to_the_conduction_bottom_of_the_other_spin_eV": 0.35, "hole_mass_mₑ": "over 50", "hole_masses_by_direction_mₑ": {"in the ab plane": "over 50", "along c": "over 50"}, "hole_density_of_states_mass_mₑ": 37, "effective_density_of_valence_states_at_300_K_per_cm3": 5.6e+21, "valence_top_at": "near k = (0.25, 0.25, 0.5)", "distance_to_the_next_valence_band_of_its_spin_eV": 0.0, "distance_to_the_valence_top_of_the_other_spin_eV": 0.12}, "structure": {"cell": {"a": 5.627, "c": 11.03}, "sites": [["Ba", "2b", 0, 0, 0], ["Ca", "2c", "1/3", "2/3", 0.25], ["Ni", "2d", "2/3", "1/3", 0.25], ["F", "12i", 0.03, 0.3807, 0.6457]], "relaxed_in": "r²SCAN+U (U = 2.4 eV on Ni)", "starting_structure": "a calculated one from the Alexandria database"}, "ground_state": {"method": "r²SCAN+U", "program": "dft", "energy_above_hull_meV_per_atom": 75, "magnetic_order": "ferromagnetic", "kind_of_order_is_decided_in_this_method": false}, "notes_on_the_results": {"notes": ["Holes, whose edge lies at a point near k = (0.25, 0.25, 0.5): 75 mₑ in the ab plane and 59 along c, with a harmonic mean of 69. Their density-of-states mass, that of one band with both spins which would hold as many carriers as all their valleys do, is 37.0 mₑ. At the edge's own wavevector, the next band of its spin lies 0.02 eV lower. Among the states within 0.1 eV of the edge, that vertical distance falls to zero. The other spin's edge lies about 0.12 eV lower.", "The interpolation failed our checks on a uniform k-mesh of 256 points, so these masses are from one of 600, with any finer points near the band edges.", "A check of the slopes at some points suggests that the interpolation makes the holes about 12% too heavy.", "The remaining notes are on the crystal's structure and ground state.", "The magnetic order is undecided, since the lowest states are too close to rank with confidence."], "on_the_method": {"known_error": "We have no test on magnets or on bands as narrow as its electrons' and holes', whose masses depend strongly on the functional and the U, and whose real carriers often hop as small polarons."}}, "run_times": {"this_property": ["r²SCAN+U single point with band energies, 11 runs (18 atoms, 196 k-points, spin-polarised): from 11 s (bands at 2 k-points) to 78 s (bands at 320 k-points) on 16 vCPUs (AMD EPYC), summing to 7.7 min.", "BoltzTraP2, band interpolation and Boltzmann transport, 2 runs (18 atoms, 16 bands): 7 s (100 irreducible k-points) and 12 s (520 irreducible k-points) on 4 vCPUs (Intel Xeon).", "Together these used 2.1 vCPU-hours."]}}